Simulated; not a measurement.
{"formula": "MoNiP", "space_group": "P-62m", "property": "vacancy", "of": {"defect": "Ni vacancy", "charge": 0}, "method": {"name": "r²SCAN supercell, relaxed in a fixed cell", "program": "dft", "known_error": "In 25 pure metals the vacancy's energy was 0.3 eV from the measured one on average and up to 1.1 eV off; no alloy or metallic compound was checked, and of magnetic compounds only two oxides, whose O vacancies were 0.3 and 0.9 eV too high."}, "notes": ["It is in a supercell of 54 atoms that repeats every 9.5 Å.", "In the compound the chemical potential of Ni is at most its element's, and wherever it is lower, the vacancy costs less by as much."], "caution": "The crystal's structure or ground state is in some doubt; see the notes after the results.", "structure": {"cell": {"a": 5.809, "c": 3.735}, "sites": [["Mo", "3f", 0.414, 0, 0], ["Ni", "3g", 0.7492, 0, 0.5], ["P", "1a", 0, 0, 0], ["P", "2d", "1/3", "2/3", 0.5]], "relaxed_in": "r²SCAN", "starting_structure": "a measured one from the Crystallography Open Database"}, "values": {"formation_energy_with_its_atom_put_in_its_element_eV": 0.83, "the_same_with_no_atom_moved_eV": 1.05, "element_as": "ferromagnetic fcc Ni (space group Fm-3m)", "change_of_net_moment_muB": 0.0}, "ground_state": {"method": "r²SCAN", "program": "dft", "energy_above_hull_meV_per_atom": 0, "magnetic_order": "none"}, "notes_on_the_results": {"notes": ["Relaxing moves the nearest atoms: 4 P by 0.07 Å inwards on average; 2 Ni by 0.03 Å inwards.", "A learned potential (PET-OMat) gave DFT its first guess, and found no other low minimum by pushing the atoms around this vacancy.", "The remaining notes are on the crystal's structure and ground state.", "Learned potentials relaxed some other structures of this formula and put them higher, and DFT didn't calculate them, so one may still be lower."]}, "run_times": {"this_property": ["The learned potential PET-OMat, relaxations of a supercell with a vacancy (53 atoms, 1 defect position): 33 s on 16 vCPUs (AMD EPYC).", "r²SCAN relaxation in a fixed cell, 2 runs (3×3×3 k-mesh, 4 steps): 35 s (54 atoms) and 36 s (53 atoms) on 16 vCPUs (AMD EPYC).", "r²SCAN single point, 4 runs (53 atoms): from 27 s (3×3×3 k-mesh) to 2.1 min (6×6×6 k-mesh) on 16 vCPUs (AMD EPYC), summing to 4.4 min.", "r²SCAN single point, 2 runs (9 atoms): 11 s (162 k-points) and 34 s (1,296 k-points) on 4 vCPUs (AMD EPYC).", "Together these used 1.7 vCPU-hours.", "Its runs, timed or not, include those on the perfect crystal, but not any shared ones behind its element's energy."]}}